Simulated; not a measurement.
{"formula": "Ag2S", "space_group": "Cmcm", "property": "relaxed structure and formation energy", "method": {"name": "r²SCAN", "program": "dft", "known_error": "On compounds other than oxides and halides in our tests, it missed measured formation enthalpies by 0.06 eV per atom and volumes by 1.6% on average. Its competing phases and elements may have used any of our builds. Put on one zero, their energies agreed within 0.13 meV per atom in nine of ten, but about one magnetic run in fifty ended in another state."}, "notes": ["The hull is built from a list of measured and predicted phases of these elements, in the same method. Most of those were relaxed by a learned potential and then loosely by DFT, which in a few left the potential's cell as it was.", "In our tests the cohesive energies of 22 transition metals missed by 0.4 eV per atom on average, and a compound carries its elements' errors in proportion.", "A label such as Ag1 counts that element's sites, in the structure's order.", "The formation energy is relative to fcc Ag and orthorhombic S₈.", "r²SCAN puts Cu's and Ag's filled d levels too high, so such a compound's gap is typically 0.6 to 1.1 eV too narrow, and can close."], "caution": "Some of these results are doubtful; see the notes after them.", "values": {"formation_energy_eV_per_atom": -0.125, "energy_above_hull_meV_per_atom": 0, "cohesive_energy_eV_per_atom": 3.02, "band_gap_eV": 1.5, "gap_is_direct": false, "least_direct_gap_eV": 1.61, "density_g_per_cm3": 6.73, "volume_Å3_per_atom": 20.38, "magnetic_order": "none", "dimensions_of_bonding": 3, "is_polar": false, "nearest_neighbours_Å": {"Ag–S": 2.42}, "neighbours": {"Ag1": "2 S at 2.42 Å (180° apart) and 4 Ag at 3.11 Å", "Ag2": "3 S (2 at 2.50 and 1 at 2.70 Å) and 4 Ag at 3.11 Å [distorted AgS₃ trigonal plane]", "S": "5 Ag (2 at 2.42, 2 at 2.50 and 1 at 2.70 Å)"}, "lowest_mixture_of_other_formulas": [{"formula": "Ag7S4", "space_group": "Pnma", "share_of_atoms": 0.917, "formation_energy_eV_per_atom": -0.086, "structure_is_by_analogy": true}, {"formula": "Ag", "share_of_atoms": 0.083}], "energy_above_that_mixture_meV_per_atom": -46}, "measured": ["The calculation began from the structure of COD 9000253 (Wiegers, American Mineralogist 56, 1882, 1971).", "Measured on Ag2S (P21/c): band gap 1.0 eV (diffuse reflectance spectroscopy).", "Measured on Ag2S (α, P21/c): band gap 0.9 eV (bulk, approximate value).", "Measured on Ag2S (P21/c): band gap 1.14 eV.", "Measured on Ag2S (P21/c): band gap 1.1 eV (approximate).", "Measured on Ag2S (P21/c): cohesive energy 3.03 eV per atom (heats of formation).", "Measured on Ag2S (beta): density 7.32 g/cm³ (298 K).", "Measured on Ag2S (acanthite, P21/c): density 7.2 g/cm³ (printed as specific gravity).", "Measured on Ag2S (α, monoclinic, P21/c): density 7.3 g/cm³.", "Measured on Ag2S (α): formation enthalpy -0.113 eV/atom (298.15 K).", "Measured on Ag2S (alpha, orthorhombic, P21/c): formation enthalpy -0.1126 eV/atom (298 K).", "Measured on Ag2S (α): formation enthalpy -32.59 kJ/mol (298.15 K).", "Measured on Ag2S (P21/c): volume 18.93 Å³/atom (diffraction).", "Measured on Ag2S (P21/c): volume 17.97 Å³/atom (diffraction)."], "structure": {"cell": {"a": 4.759, "b": 6.964, "c": 7.379}, "sites": [["Ag", "4a", 0, 0, 0], ["Ag", "4c", 0, 0.3872, 0.25], ["S", "4c", 0, 0.7751, 0.25]], "relaxed_in": "r²SCAN", "before_relaxation": {"source": "a measured one from the Crystallography Open Database", "space_group": "P2_1/c", "cell": {"a": 4.229, "b": 6.931, "c": 8.282, "beta": 110.62}, "sites": [["Ag", "4e", 0.047, 0.015, 0.305], ["Ag", "4e", 0.35, 0.68, 0.565], ["S", "4e", 0.275, 0.239, 0.134]]}}, "notes_on_the_results": {"notes": ["DFT reaches this structure both by itself and after a learned potential has taken the relaxation's first steps. No distortion of lower symmetry was looked for, except any that an order of spins or orbitals brings, so the crystal may be unstable against one.", "Its volume ends 8% larger than in the measured structure from which it began, which is beyond the usual error.", "The crystal's relaxation began in space group P2_1/c with 12 atoms in the primitive cell, and ended within 0.03 Å of the higher symmetry of space group Cmcm.", "Through its 2 S, Ag1 shares corners with 8 Ag (Ag–S–Ag 78 to 130°). Through its 3 S, Ag2 shares corners with 12 Ag (Ag–S–Ag 78 to 144°).", "Only estimates put some other structures of this formula higher, so one may still be lower. They rest partly on a stored DFT result in the DFT code's r²SCAN+rVV10, shifted by a fit to the scale of the DFT code's r²SCAN, and partly on a structure that a learned potential relaxed, and DFT didn't.", "No moments survive from a start with parallel spins.", "The band gap is indirect, from the zone-boundary point k = (0.5, 0.5, 0) to a point near k = (0, 0.09, 0). The least direct gap lies at a point near k = (0, 0.07, 0). Here k is in the reciprocal axes of the conventional cell."]}, "run_times": {"relaxation_and_ground_state": ["r²SCAN single point, 4 runs: from 4 s (6 atoms, 405 k-points) to 12 s (12 atoms, 54 k-points, spin-polarised) on 4 vCPUs, summing to 33 s.", "r²SCAN relaxation, 5 runs: from 6 s (6 atoms, 96 k-points, 2 steps) to 43 s (12 atoms, 54 k-points, 8 steps) on 4 vCPUs, summing to 1.9 min.", "r²SCAN single point with band energies, 4 runs (6 atoms, 96 k-points): from 5 s (bands at 110 k-points) to 7 s (bands at 25 k-points) on 4 vCPUs (AMD EPYC), summing to 24 s.", "Together these used 11 vCPU-minutes."]}}